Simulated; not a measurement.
{"conductor": "CuAl2 (θ phase)", "space_group": "I4/mcm (140)", "shape": "a free-standing (101) film with both faces ending in Al that, as cut, lies 0.34 Å above the next layer, of Cu", "atoms_in_the_bare_cut's_repeat": "Al4Cu2", "nominal_thickness_nm_at_r²SCAN's_lattice": 0.37, "series": ["The (101) films of CuAl2 (θ phase) with both faces ending in Al that, as cut, lies 0.34 Å above the next layer, of Cu"], "about": "The ballistic conductance counts the channels that are open along the current, with the atoms at rest. It's the most that this perfect periodic structure could pass, with ideal contacts, and isn't a resistivity: a real line conducts far less once it's longer than a mean free path, and roughness can scatter its surface's states most.", "method": "Plane-wave PAW DFT in VASP, in r²SCAN, PBEsol and RPBE, at 450 eV, with the datasets Al and Cu, about 15 Å of vacuum and no dipole correction. The structure is r²SCAN's, and in PBEsol and RPBE it's scaled evenly to that method's own bulk volume, without being relaxed again. The self-consistent run, which gives the work function, has a Gaussian smearing of 0.06 eV, and k-points that span 60 Å or more. In its fixed potential we took the bands and their slopes at 1360 k-points in r²SCAN, on a mesh that is 3 times as fine near the Fermi level. Our own script then continued each level linearly across its cell of that mesh, found the chemical potential at 300 K, and averaged the number of open channels over the electrons' energies. The bulk's values are calculated likewise, along the same direction. The nominal thickness is that of a layer that holds the conductor's atoms at the bulk's mean volume for an atom. The excess energy is at 0 K, over as much of the bulk crystal as its atoms make. 1 fΩ m² is 10⁻¹⁵ Ω m², and one quantum is 77.5 µS.", "structure_found_by": "It's a flat cut through the crystal. It keeps r²SCAN's bulk lattice along its plane, in the shortest repeat. PBEsol relaxed all its atoms, both as cut and from a shaken start with no symmetry. The shaken one ended no lower, to within 4 meV, so r²SCAN then relaxed the other. Longer repeats and other packings weren't searched, so it needn't be the lowest form, and a real film might reconstruct or break up. r²SCAN's relaxation has 0.1 eV of smearing, and k-points that span 40 Å or more. With those it also tried a start with parallel moments and one with mixed signs. No moment of 0.1 μB stayed that lowers the cell by 3 meV, so the final runs start with no spin.", "tests": "Our sums gave free electrons' exact conductance within 1% in one, two and three dimensions, but they can miscount at a node or a small gap, usually upwards, unless the mesh there is very fine. Several metals' bulk conductances are within about 1% of those that a second code, our DFT code, gave by another method, and CoSi's and CuAl2's within 3%. A finer mesh moved most tested bulks' by at most about 1%. In seven films, of Cu, Ru, Mo, NiAl, MoP, CoSi and NbAs, a cutoff of 600 eV, 5 Å more vacuum, denser k-points or a finer mesh for the bands moved r²SCAN's conductance by at most 1.1%, its excess energy by 0.4% and its work function by 0.03 eV (0.7%). ", "lab_check": "The conductance hasn't been checked against measurements. The work functions missed our check, on 24 clean faces of ten elements, in films of 1.5 nm or more, against Derry, Kern and Worth's recommended values (as arXiv:1902.07811 quotes them). On average r²SCAN's were 0.28 eV (5.9%) off, PBEsol's 0.20 eV (4.2%) and RPBE's 0.41 eV (8.7%), mostly too low, where our mark was 5%. Their changes between faces were 38 to 43% off, against a mark of 35%, though about 89% had the right sign.", "results": {"r²SCAN": {"ballistic_conductance_along": {"[1-1-1]": {"in_quanta_of_2e2_over_h_per_nm_of_width": 4.49, "per_area_of_the_cross_section_per_fOhm_m2": 0.93, "the_bulk's_per_fOhm_m2": 0.955, "over_the_bulk's": 0.974, "quanta_with_the_chemical_potential_shifted_by_eV": {"-0.2": 4.98, "-0.1": 4.66, "+0.1": 4.02, "+0.2": 3.44}, "conductivity_over_the_bulk's_if_all_states_had_one_lifetime": 0.529}, "[010]": {"in_quanta_of_2e2_over_h_per_nm_of_width": 4.44, "per_area_of_the_cross_section_per_fOhm_m2": 0.919, "the_bulk's_per_fOhm_m2": 0.928, "over_the_bulk's": 0.99, "quanta_with_the_chemical_potential_shifted_by_eV": {"-0.2": 4.83, "-0.1": 4.55, "+0.1": 4.18, "+0.2": 3.71}, "conductivity_over_the_bulk's_if_all_states_had_one_lifetime": 0.675}}, "density_of_states_at_the_chemical_potential_per_eV_and_atom_of_the_conductor": 0.498, "the_bulk's_density_of_states": 0.309, "work_function_eV": 4.58, "excess_energy_eV_per_atom": 0.601, "excess_energy_per_nominal_surface_J_m2": 1.26}, "PBEsol": {"lengths_scaled_by": 1.0025, "ballistic_conductance_along": {"[1-1-1]": {"in_quanta_of_2e2_over_h_per_nm_of_width": 4.53, "per_area_of_the_cross_section_per_fOhm_m2": 0.935, "the_bulk's_per_fOhm_m2": 0.983, "over_the_bulk's": 0.951, "quanta_with_the_chemical_potential_shifted_by_eV": {"-0.2": 5.11, "-0.1": 4.73, "+0.1": 4.09, "+0.2": 3.56}, "conductivity_over_the_bulk's_if_all_states_had_one_lifetime": 0.51}, "[010]": {"in_quanta_of_2e2_over_h_per_nm_of_width": 4.41, "per_area_of_the_cross_section_per_fOhm_m2": 0.911, "the_bulk's_per_fOhm_m2": 0.954, "over_the_bulk's": 0.955, "quanta_with_the_chemical_potential_shifted_by_eV": {"-0.2": 4.85, "-0.1": 4.57, "+0.1": 4.21, "+0.2": 3.8}, "conductivity_over_the_bulk's_if_all_states_had_one_lifetime": 0.648}}, "density_of_states_at_the_chemical_potential_per_eV_and_atom_of_the_conductor": 0.528, "the_bulk's_density_of_states": 0.327, "work_function_eV": 4.53, "excess_energy_eV_per_atom": 0.649, "excess_energy_per_nominal_surface_J_m2": 1.35}, "RPBE": {"lengths_scaled_by": 1.0202, "ballistic_conductance_along": {"[1-1-1]": {"in_quanta_of_2e2_over_h_per_nm_of_width": 4.36, "per_area_of_the_cross_section_per_fOhm_m2": 0.884, "the_bulk's_per_fOhm_m2": 0.971, "over_the_bulk's": 0.911, "quanta_with_the_chemical_potential_shifted_by_eV": {"-0.2": 4.9, "-0.1": 4.52, "+0.1": 3.76, "+0.2": 3.37}, "conductivity_over_the_bulk's_if_all_states_had_one_lifetime": 0.456}, "[010]": {"in_quanta_of_2e2_over_h_per_nm_of_width": 4.38, "per_area_of_the_cross_section_per_fOhm_m2": 0.888, "the_bulk's_per_fOhm_m2": 0.943, "over_the_bulk's": 0.941, "quanta_with_the_chemical_potential_shifted_by_eV": {"-0.2": 4.83, "-0.1": 4.56, "+0.1": 4.0, "+0.2": 3.65}, "conductivity_over_the_bulk's_if_all_states_had_one_lifetime": 0.616}}, "density_of_states_at_the_chemical_potential_per_eV_and_atom_of_the_conductor": 0.56, "the_bulk's_density_of_states": 0.335, "work_function_eV": 4.34, "excess_energy_eV_per_atom": 0.507, "excess_energy_per_nominal_surface_J_m2": 1.02}}, "agreement_on_the_conductance_per_area": {"[1-1-1]": {"range_across_methods_as_percent_of_their_mean": 6, "it_is": "within 3% of the bulk's in at least one method"}, "[010]": {"range_across_methods_as_percent_of_their_mean": 3, "it_is": "within 3% of the bulk's in at least one method"}}, "inside_the_film": {"about": "In r²SCAN. The shares of the conductance along [1-1-1] weigh each state by its projections on the atoms' spheres, which favour d orbitals.", "layers": 6, "spacings_of_the_top_layers_in_the_bulk_and_here_A": [[0.34, 0.164], [0.34, 0.364], [1.192, 1.232]], "percent_of_the_conductance_by_layer_from_the_top": [["Al", 12.1], ["Cu", 24.1], ["Al", 13.7], ["Al", 13.7], ["Cu", 24.1], ["Al", 12.1]]}, "structure_in_r²SCAN": {"repeat_A": [[4.8699, 0.0, 0.0], [1.1798, 4.7248, 0.0]], "currents'_directions": {"[1-1-1]": [1.0, 0.0, 0.0], "[010]": [0.616, -0.788, 0.0]}, "atoms_A": [["Al", 2.959, 0.578, 7.656], ["Cu", 1.694, 5.132, 7.819], ["Al", 0.581, 2.93, 8.184], ["Al", 2.959, 3.637, 9.416], ["Cu", 1.845, 1.435, 9.781], ["Al", -0.6, 1.264, 9.944]]}, "run_times": ["r²SCAN relaxation of a bulk crystal, in VASP, 2 runs (6 atoms): 89 to 274 s each on 16 vCPUs (AMD EPYC).", "r²SCAN bands of a bulk crystal, in VASP (6 atoms): 454 s on 32 vCPUs (AMD EPYC).", "PBEsol relaxation of a bulk crystal, in VASP, 2 runs (6 atoms): 40 to 126 s each on 16 vCPUs (AMD EPYC).", "PBEsol bands of a bulk crystal, in VASP (6 atoms): 163 s on 32 vCPUs (AMD EPYC).", "RPBE relaxation of a bulk crystal, in VASP, 2 runs (6 atoms): 39 to 134 s each on 16 vCPUs (AMD EPYC).", "RPBE bands of a bulk crystal, in VASP (6 atoms): 176 s on 32 vCPUs (Intel Xeon).", "PBEsol relaxation of a film, in VASP, 2 runs (6 atoms): 233 to 457 s each on 16 vCPUs (AMD EPYC, Intel Xeon).", "r²SCAN relaxation of a film, in VASP (6 atoms): 447 s on 16 vCPUs (AMD EPYC).", "r²SCAN single point of a film, in VASP, 2 runs (6 atoms): 294 to 506 s each on 16 vCPUs (AMD EPYC, Intel Xeon).", "r²SCAN bands of a film, in VASP (6 atoms): 5,170 s on 16 vCPUs (AMD EPYC).", "r²SCAN single point of a bulk crystal, in VASP (6 atoms): 429 s on 16 vCPUs (Intel Xeon).", "PBEsol bands of a film, in VASP (6 atoms): 2,679 s on 16 vCPUs (AMD EPYC).", "PBEsol single point of a bulk crystal, in VASP (6 atoms): 196 s on 16 vCPUs (AMD EPYC).", "RPBE bands of a film, in VASP (6 atoms): 1,430 s on 16 vCPUs (AMD EPYC).", "RPBE single point of a bulk crystal, in VASP (6 atoms): 186 s on 16 vCPUs (AMD EPYC)."]}